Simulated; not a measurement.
{"formula": "GeAsSe", "space_group": "Pnna", "property": "point defect", "of": {"defect": "N on Se's site"}, "method": {"name": "r²SCAN+rVV10 supercell at one k-point, searched from several starting structures in PBEsol, corrected for its size, and set against HSE06's band edges, with the energies of the states that are stable or nearly so from a larger supercell of 96 atoms", "program": "VASP 6.6.1, with our DFT code for the band edges and the permittivity, and pydefect 0.10.1 for the correction", "known_error": "Twenty-four acceptors' levels were 0.26 eV from measured ones on average, and mostly too deep; formation energies were 0.5 eV off for Schottky and Frenkel pairs, nearly all in halides, and a like calculation of neutral oxygen vacancies was 0.8 eV off; those tests had no larger supercell, with which 21 acceptors' error fell from 0.22 to 0.16 eV."}, "notes": ["Charges from +1 to −1 were calculated, in a supercell of 48 atoms whose images lie 10.2 Å apart. There, at one mean-value k-point, away from Γ, VASP relaxed 13 defect structures with PBEsol, and then, with r²SCAN+rVV10, the best at each charge that the defect held. A relaxation stops, often at its first step in the second functional, once it is predicted to gain under 4 meV more in the first or 8 meV in the second, and that gain is counted. One that runs out of steps may have up to 50 meV left. The size correction (after Kumagai and Oba) uses a static permittivity of 7.4 to 12.9 by axis.", "N₂ is taken as no richer than at 1000 K and 1 bar, and all else is at 0 K.", "Only the nearest neighbours are listed, so longer bonds may be left out.", "The remaining notes are on the crystal's structure and ground state.", "The gap in r²SCAN+rVV10 is typically 20 to 30% too narrow, by our tests."], "caution": "Some of these results are doubtful; see the notes after them.", "values": {"host_band_gap_eV": 2.27, "stable_charges": [1, 0, -1], "transition_levels": [{"charges": "+1/0", "above_valence_band_eV": 0.37, "below_conduction_band_eV": 1.89}, {"charges": "0/-1", "above_valence_band_eV": 0.76, "below_conduction_band_eV": 1.5}], "formation_energy_with_fermi_level_at_valence_band_top_eV": {"+1": 2.56, "0": 2.93, "-1": 3.7}, "formation_energy_with_fermi_level_in_mid_gap_eV": 2.56, "growth_for_these_energies": {"favours_the_defect": "most", "chemical_potentials_from_elements_at_0_K_eV": {"N": -1.03, "Se": -0.5}, "in_equilibrium_with": ["N₂ gas at 1000 K and 1 bar", "solid GeAs from the Materials Project"]}, "unpaired_electrons": {"+1": 0, "0": 1, "-1": 0}, "capture_of_a_carrier": {"charge_before": 0, "captures": "electron", "zero_phonon_line_eV": 1.51, "relaxation_energy_eV": 0.28, "mean_phonon_energy_meV": 30, "huang_rhys_factor": 9.4, "classical_barrier_to_nonradiative_capture_eV": 1.32, "emission_peak_if_radiative_eV": 1.22, "emission_width_at_300_K_eV": 0.3}}, "structure": {"cell": {"a": 5.085, "b": 10.188, "c": 11.907}, "sites": [["Ge", "4c", 0.25, 0, 0.2343], ["Ge", "4d", 0.7052, 0.25, 0.25], ["As", "8e", 0.0785, 0.5855, 0.8688], ["Se", "8e", 0.0716, 0.6566, 0.39]], "relaxed_in": "r²SCAN+rVV10", "starting_structure": "a measured one from the Crystallography Open Database"}, "ground_state": {"method": "r²SCAN+rVV10", "program": "our DFT code", "energy_above_hull_meV_per_atom": 0, "magnetic_order": "none"}, "notes_on_the_results": {"notes": ["Aligned by the mean electrostatic potential, HSE06's valence-band top lies 0.21 eV below r²SCAN+rVV10's, and its conduction-band bottom 0.25 eV above r²SCAN+rVV10's, whose gap is 1.81 eV with the supercell's settings. Unless it is said below, a deep level stays put while those edges move, so its depth changes by that edge's shift.", "With r²SCAN+rVV10, VASP also relaxed the states that are stable or nearly so in a larger supercell, of 96 atoms whose images lie 14.4 Å apart, and corrected them likewise. That changed their energies by −0.05 eV at +1, −0.07 eV at 0 and −0.04 eV at −1. The results include those changes, while the structures, the relaxation that follows a capture and any other state's energy are the first cell's. Counting from the valence-band top, the first cell alone gave (+1/0) at 0.39 eV; (0/−1) at 0.74 eV.", "At a charge of −1, it has 2 Ge at 1.82 Å, where Se had 2 Ge at 2.37 Å, and lies 0.5 Å off the site. At a charge of 0, with one unpaired electron and 61% of the atoms' spin on one N, it has 2 Ge at 1.84 to 1.87 Å, where Se had 2 Ge at 2.37 Å, and lies 0.7 Å off the site. At a charge of +1, it has 2 Ge at 1.93 Å and 1 Se at 1.97 Å, where Se had 2 Ge at 2.37 Å, and lies 1.4 Å off the site.", "At a charge of 0 the defect can capture an electron from the conduction-band bottom, which frees 1.51 eV. The atoms then move, by 2.9 amu^½ Å in mass-weighted distance, and give 0.28 eV to phonons, so the emission peaks at 1.22 eV. Of that relaxation, 0.05 eV is the correction for the cell's size, mostly for the ions' polarisation beyond it. The motion and its forces are only those within the cell. By the forces that set off that motion, the phonons' mean energy is 30 meV, and so the Huang–Rhys factor is 9.4. That makes the band 0.22 eV wide at half its height in the cold, and 0.30 eV at 300 K. The two states' parabolas cross 1.3 eV up, which is the classical barrier to capture without light. Any error in HSE06's gap passes into these energies. Stiff modes rule the phonons' mean energy, so the Huang–Rhys factor is a lower bound. In our tests in GaN, this method's emission peaks were 0.15 to 0.9 eV too low.", "At a charge of +1 at least one starting structure didn't settle, or rearranged the whole cell, and is left out."]}, "run_times": {"this_property": ["Our DFT code, r²SCAN single point (24 atoms, 16 k-points): 13 s on 4 vCPUs (AMD EPYC).", "Our DFT code, r²SCAN single point (24 atoms, 72 k-points): 9 s on 16 vCPUs (AMD EPYC).", "Our DFT code, r²SCAN single point with band energies, 3 runs (24 atoms, 16 k-points): from 11 s (bands at 36 k-points) to 13 s (bands at 52 k-points) on 16 vCPUs (AMD EPYC), summing to 36 s.", "Our DFT code, r²SCAN single point with band energies (24 atoms, 32 k-points, bands at 4 k-points): 28 s on 4 vCPUs (AMD EPYC).", "Our DFT code, HSE06 single point with band energies (24 atoms, 20 k-points, bands at 10 k-points): 6.6 min on 32 vCPUs (AMD EPYC).", "Our DFT code, r²SCAN DFPT Γ-point phonons, permittivity and Born charges with their ground state (24 atoms, 36 k-points, further k-points of its own for the field's response): 2.3 min on 16 vCPUs (AMD EPYC).", "pydefect, finite-size charge corrections, 15 runs: 2 to 3 s each on 4 vCPUs, summing to 33 s.", "Its runs, timed or not, include those on the perfect crystal, and any on an element, but not those behind its hull of competing phases."]}}